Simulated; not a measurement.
{"property": "binding of a point defect to a dislocation", "host": "GaP", "host_structure": "zinc-blende", "dislocation": "30° Shockley partial", "burgers_vector": "1/6⟨112⟩, 2.23 Å long", "line": "⟨110⟩", "glide_plane": "{111}", "core": "Ga core", "form": "glide set, with its core atoms paired along the line", "defect": "Cu in place of Ga", "series": ["Substitutes for Ga, and its vacancy, at the 30° Shockley partial (Ga core) in GaP, by defect", "Cu in place of Ga at the dislocations of GaP, by dislocation"], "definition": "The defect's energy in the perfect crystal less that at its best place found at the core, each over the same cell without it, so that a positive value means attraction. The defect is defined by the atoms added and removed, and may take any shape. The main value has the Fermi level at the middle of each method's own gap, and on each side the charge that HSE06 makes stable there, among those found. The cores' own bands keep their filling.", "cell": "A periodic cell of 576 atoms, 15.4 Å long along the line, has two straight dislocations of opposite sign, joined by a ribbon of intrinsic stacking fault. Each lies 19 Å from the nearest other, and the cell was strained to cancel its mean stress, except along the line. The two cores are chemically unlike, and can carry opposite charges, which shifts each one's electrostatic potential. One dislocation takes the defect.", "method": "Plane-wave PAW DFT in our DFT code, at 0 K, with no vibrations or spin–orbit coupling. Every run has a cutoff of 330 eV (the middle of its fade, and below the program's default for many elements) and Gaussian smearing of 0.01 eV. r²SCAN relaxed the structures, at its own lattice. The values in HSE06 and a dielectric-dependent r²SCAN hybrid (10.7% exact exchange, which is 1/ε∞ in r²SCAN) are single points on those. Each supercell's energy follows our DFT code's search for lower electronic states, magnetic ones included. The reference is a perfect supercell of 576 atoms with the same length along the line. Forces are under 0.02 eV/Å, at the k-point (¼, ¼, ¼). Charged cells have Kumagai and Oba's correction, with r²SCAN's static permittivity (a mean of 11.4), and the two cells are aligned by the potential at the atoms farthest from the cores. A charge counts only where our own test finds its carriers bound to the defect, and not spread through the cell or along a core. A carrier that only a hybrid's own relaxation would trap is missed.", "search": "At the core the learned potential PET-MAD made 62 relaxations, from unlike sites and from random leaps. At each charge of the main search another learned potential relaxed 42 starts. DFT relaxed 31 structures: the lowest of those and some sites picked for their strain or bonding, and at other charges its own lowest and some with a bond opened, and some for their likeness to the crystal's best. The perfect crystal was searched likewise, with 9 in DFT.", "known_errors": "This kind of calculation missed its small check against measurements. In Si, r²SCAN binds neutral O 44% and neutral B 90% more strongly than measured, and neutral Au 53% more weakly, though measurements average over sites. A weaker check of sites, mostly against images of nitride alloys, passed with 9 of 10: in eight cases in GaN, AlN and diamond (four from one experiment) r²SCAN puts the solute on the observed side of the core, as its size alone would, and in GaN it picks the dislocation that gathers more Al, but not the one that gathers more Mg. Binding energies in other hosts, and the charge levels, are unchecked. In 15 repeats, a cell with 1.8 times the atoms changed r²SCAN's binding by 0.025 eV (3%) on average, and by up to 0.08 eV (20%) for a charged dopant in GaAs. In 5, a longer line changed it by 0.016 eV (1%) on average. In 29 random cases, two searches from different seeds, one twice as wide and neither with exchanges of atoms, gave main values within 0.05 eV in 25. For a vacancy and an interstitial in SiC they differed by 0.6 and 0.7 eV (19 and 66%). In 6 cases the energy at some charge differed by over 0.1 eV, so the other charges and the levels are less sure. On 67 bindings in 14 semiconductors, r²SCAN in VASP differed by 0.024 eV (2%) on average, and at most by 0.18 eV (43%), for Cu in InP. That leaves out five in which VASP ended in another spin state, and those in which it gave no value. In 58 tests of r²SCAN, PBEsol and RPBE on small cells, these settings gave forces within 0.5% of those at 600 eV with the default cores.", "charge": {"at_the_core": 0, "in_the_perfect_crystal": -2}, "binding_energy_eV": {"r²SCAN": 0.63, "HSE06": 0.95, "dielectric-dependent r²SCAN hybrid": 0.81}, "by_charge": {"+3": {"r²SCAN at the core": "3 P at 2.20–2.24 Å, 1.0 μB, but not stable while the clean core is neutral, so the core itself may hold these carriers", "r²SCAN in the perfect crystal": "leaves holes in a band"}, "+2": {"r²SCAN at the core": "3 P at 2.20 Å, 0.0 μB, but not stable while the clean core is neutral, so the core itself may hold these carriers", "r²SCAN in the perfect crystal": "4 P at 2.27–2.29 Å, 0.0 μB, and metastable, as freeing carriers to a band gains 0.11 eV"}, "+1": {"r²SCAN at the core": "3 P at 2.20 Å, 1.0 μB, but not stable while the clean core is neutral, so the core itself may hold these carriers", "r²SCAN in the perfect crystal": "4 P at 2.27–2.29 Å, 1.0 μB"}, "0": {"r²SCAN at the core": "3 P at 2.19–2.20 Å, 0.0 μB", "r²SCAN in the perfect crystal": "4 P at 2.28 Å, 0.0 μB", "binding_eV": {"r²SCAN": 1.66, "HSE06": 2.17}}, "−1": {"r²SCAN at the core": "4 P at 2.29–2.38 Å, 1.0 μB", "r²SCAN in the perfect crystal": "4 P at 2.28 Å, 1.0 μB"}, "−2": {"r²SCAN at the core": "4 P at 2.28–2.34 Å, 0.0 μB", "r²SCAN in the perfect crystal": "4 P at 2.26–2.27 Å, 0.0 μB"}}, "charge_levels": {"about": "Transitions between the charges that count, in eV above the perfect crystal's valence edge, so with no shallow, hydrogen-like ones. HSE06 has only the charges that r²SCAN makes stable, or nearly so, in or near its gap, at the core or in the crystal. The core's are given only within the window in which the clean core stays neutral, as judged by the clean array's bands and by opening a bond to trap two carriers.", "r²SCAN": {"crystal's_gap": 1.85, "in_the_perfect_crystal": {"+1/0": 0.02, "0/−1": 0.19, "−1/−2": 0.63}, "window": [0.42, 1.47], "at_the_core": {"0/−2": 1.3}, "binding_eV_with_the_Fermi_level_at_the_window's_ends": [1.44]}, "HSE06": {"crystal's_gap": 2.23, "in_the_perfect_crystal": {"0/−1": 0.22, "−1/−2": 0.8}, "window": [0.71, 1.96], "at_the_core": {"0/−2": 1.64}, "binding_eV_with_the_Fermi_level_at_the_window's_ends": [1.69, -0.09]}}, "by_place": {"about": "r²SCAN's binding at each unlike place that it relaxed, with the charge 0 there and in the perfect crystal. It leaves out 1 where the defect didn't hold that charge or the other dislocation changed, which may be lower.", "columns": ["x from the core's middle (Å)", "y", "the clean site's volume (% over the crystal's)", "nearest atoms", "binding (eV)"], "rows": [[0.1, 0.8, 1.9, "3 P at 2.19–2.20 Å", 1.66], [0.1, 0.8, 1.2, "3 P at 2.19–2.20 Å", 1.66], [3.1, 0.6, -3.2, "4 P at 2.29–2.32 Å", 1.21], [-1.0, 3.7, -4.7, "4 P at 2.25–2.27 Å", 1.06], [1.8, -2.6, 4.1, "4 P at 2.28–2.32 Å", 0.95], [1.8, -2.6, 5.1, "4 P at 2.30–2.38 Å", 0.42]]}, "structures_in_r²SCAN": {"about": "Of the main states. Atoms are given in Å from the guest, with z along the line, and at the core y normal to {111}. The crystal's nearest neighbours are 2.36 Å apart. A Löwdin charge depends on its basis, and suits only a comparison of the two places.", "clean_core": {"period_ang": 7.71, "in_7.71_ang_of_line": {"rings_of_3_4_5_or_7_atoms": {"5": 3}, "atoms_without_their_four_usual_neighbours": {"Ga bonded to 1 Ga and 3 P": 2}}, "shortest_and_longest_bonds_ang": {"Ga–P": [2.32, 2.46], "Ga–Ga": [2.48, 2.48]}, "least_and_greatest_bond_angle_deg": [88, 128]}, "at_the_core": {"ang_from_the_core's_middle": 0.8, "side": "the extra half-plane's (compressed)", "clean_site's_Voronoi_volume_percent_over_the_crystal's": 1.9, "clean_site's_neighbours": {"Ga": 1, "P": 3}, "electron's_potential_energy_at_the_clean_site_over_the_far_atoms'_eV": 0.72, "nearest_atoms": "3 P at 2.19–2.20 Å", "ang_off_its_site": 0.65, "host_atoms_that_moved_over_0.3_bonds": 0, "Lowdin_charge_e": 0.71, "moment_added_to_the_cell_muB": 0.0, "atoms": ["Cu 0.00 0.00 0.00", "P -1.90 -0.99 0.45", "P 0.01 2.20 0.00", "P 1.88 -1.01 -0.52", "Ga 3.05 -0.22 1.37", "Ga -3.00 -0.23 -1.54", "Ga -1.07 2.97 -1.88", "Ga 2.16 3.00 -0.19", "Ga -1.11 3.01 1.87", "Ga -0.05 0.00 3.73", "Ga -1.78 -3.32 0.66", "Ga 1.73 -3.33 -0.82", "Ga -3.17 -0.23 2.23", "Ga 3.13 -0.24 -2.31", "P 1.96 -1.03 3.35", "P -1.90 -0.97 -3.51", "P 3.25 2.14 1.69"]}, "in_the_perfect_crystal": {"nearest_atoms": "4 P at 2.26–2.27 Å", "ang_off_its_site": 0.0, "host_atoms_that_moved_over_0.3_bonds": 0, "Lowdin_charge_e": 0.78, "moment_added_to_the_cell_muB": 0.0, "charge_correction_eV": 0.27, "atoms": ["Cu 0.00 0.00 0.00", "P 1.07 -0.76 -1.85", "P -2.14 -0.76 0.00", "P 0.00 2.27 0.00", "P 1.07 -0.76 1.85", "Ga -3.31 -0.03 -1.87", "Ga -1.07 3.13 -1.87", "Ga 2.16 3.13 0.00", "Ga -2.23 -3.07 0.00", "Ga -3.31 -0.03 1.87", "Ga -1.07 3.13 1.87", "Ga 0.04 -0.03 -3.80", "Ga 1.12 -3.07 -1.93", "Ga 3.27 -0.03 -1.93", "Ga 1.12 -3.07 1.94", "Ga 3.27 -0.03 1.94", "Ga 0.04 -0.03 3.80"]}}, "run_times": ["r²SCAN relaxation of the host alone in the dipole's cell, with a search for lower electronic states, in our DFT code (576 atoms): 46 s on one H200.", "a search of a defect's sites and shapes, with the learned potential PET-MAD, 2 runs (576 atoms): 205 to 242 s each on 16 vCPUs (AMD EPYC).", "r²SCAN relaxation of the defect in the dipole's cell, with a search for lower electronic states, in our DFT code, 31 runs (576 atoms): 59 to 227 s each on one H100.", "relaxations with a learned potential, and not DFT, 12 runs (576 atoms): 2 to 12 s each on one shared H100.", "r²SCAN relaxation of the host after the guest has left, in the dipole's cell, with a search for lower electronic states, in our DFT code, 2 runs (576 atoms): 68 to 70 s each on one H100.", "HSE06 single point of the defect in the dipole's cell, with a search for lower electronic states, in our DFT code, 4 runs (576 atoms): 111 to 134 s each on one H100.", "HSE06 single point of the host alone in the dipole's cell, with a search for lower electronic states, in our DFT code (576 atoms): 86 s on one H100.", "r²SCAN relaxation of carriers that the clean core traps, in the dipole's cell, with a search for lower electronic states, in our DFT code, 2 runs (576 atoms): 43 to 76 s each on one H100.", "HSE06 single point of carriers that the clean core traps, in the dipole's cell, with a search for lower electronic states, in our DFT code (576 atoms): 87 s on one H100.", "dielectric-dependent r²SCAN hybrid single point of the defect in the dipole's cell, with a search for lower electronic states, in our DFT code (576 atoms): 134 s on one H100.", "dielectric-dependent r²SCAN hybrid single point of the host alone in the dipole's cell, with a search for lower electronic states, in our DFT code (576 atoms): 116 s on one H200.", "r²SCAN relaxation of the host alone in the perfect supercell, with a search for lower electronic states, in our DFT code (576 atoms): 35 s on one H200.", "r²SCAN relaxation of the defect in the perfect supercell, with a search for lower electronic states, in our DFT code, 9 runs (576 atoms): 60 to 188 s each on one H100.", "HSE06 single point of the defect in the perfect supercell, with a search for lower electronic states, in our DFT code, 5 runs (576 atoms): 116 to 521 s each on one H100.", "HSE06 single point of the host alone in the perfect supercell, with a search for lower electronic states, in our DFT code (576 atoms): 79 s on one H200.", "dielectric-dependent r²SCAN hybrid single point of the defect in the perfect supercell, with a search for lower electronic states, in our DFT code (576 atoms): 136 s on one H100.", "dielectric-dependent r²SCAN hybrid single point of the host alone in the perfect supercell, with a search for lower electronic states, in our DFT code (576 atoms): 112 s on one H200."]}